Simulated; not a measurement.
{"formula": "VMnRuGa", "space_group": "P4mm", "property": "magnetic ordering temperature, exchange couplings and magnons", "method": {"name": "r²SCAN linear response, with a classical Monte Carlo", "program": "The DFT code and UppASD 6.0.2"}, "notes": ["The spins are turned slightly, with all the electrons free to relax, and the energy is mapped on E = −Σ J e·e over pairs of unit vectors, so a positive J favours parallel spins.", "The Curie–Weiss temperature is much rougher than an ordering temperature, and can have the wrong sign where couplings compete.", "A coupling's neighbours are the number of such pairs that an atom of its first site has, on average.", "The remaining notes are on the crystal's structure and ground state.", "r²SCAN can give a metal moments that are too large, or that the real one lacks, and can choose the wrong order."], "caution": "Some of these results are doubtful; see the notes after them.", "structure": {"cell": {"a": 3.103, "c": 5.657}, "sites": [["V", "1a", 0, 0, 0], ["Mn", "1b", 0.5, 0.5, 0.2423], ["Ru", "1b", 0.5, 0.5, 0.7432], ["Ga", "1a", 0, 0, 0.4968]], "relaxed_in": "r²SCAN", "starting_structure": "a calculated one from the Alexandria database"}, "values": {"curie_temperature_K": 1060, "mean_field_temperature_K": 1670, "curie_weiss_temperature_K": -1390, "model_keeps_the_order": true, "magnon_bandwidth_meV": 797, "spin_wave_stiffness_meV_Å2": 847, "exchange_stiffness_pJ_per_m": 13, "mean_spins_with_what_they_induce_μB": {"V": 1.13, "Mn": 3.21}, "chief_couplings": [{"pair": "V–Mn", "distance_Å": 2.59, "neighbours": 4, "spins": "opposed", "J_meV": -100.7}, {"pair": "V–Mn", "distance_Å": 4.82, "neighbours": 4, "spins": "opposed", "J_meV": -13.2}, {"pair": "V–Mn", "distance_Å": 5.09, "neighbours": 8, "spins": "opposed", "J_meV": -1.5}, {"pair": "V–V", "distance_Å": 3.1, "neighbours": 4, "spins": "parallel", "J_meV": -8.4}, {"pair": "Mn–Mn", "distance_Å": 3.1, "neighbours": 4, "spins": "parallel", "J_meV": 3.8}, {"pair": "Mn–Mn", "distance_Å": 5.66, "neighbours": 2, "spins": "parallel", "J_meV": -9.1}]}, "ground_state": {"method": "r²SCAN", "program": "dft", "energy_above_hull_meV_per_atom": 95, "magnetic_order": "ferrimagnetic"}, "notes_on_the_results": {"notes": ["In this calculation it is a metal. The moment on Ru (0.31 μB) counts as induced, and not as a spin. Induced moments are by Hirshfeld's partitioning.", "All of one atom's couplings add up to: V +447, Mn +416 meV. In such a sum each counts as positive where it favours this order. The model fades them out between 12 and 24 Å, and each sum is of the faded ones, though the chief couplings are given whole. In the model, parallel spins lie 478 meV per spin above this order, with the structure held.", "In the model this order is stable against every small turn, so no spiral, canting or other order lies lower.", "Pairs with the small moments of V carry 89% of the couplings. Such moments change their size as they turn, which the model leaves out, so the temperatures are rough. In a ferrimagnet the Curie–Weiss temperature describes only the susceptibility far above the transition, and says little about the transition itself.", "The magnons are from linear spin-wave theory without anisotropy. Their stiffness is the geometric mean of three principal values that run from 740 to 1100 meV Å². The higher magnons would be broadened by the electrons' spin flips.", "The response is on a k-mesh of 1,728 points, with a smearing of 0.1 eV.", "A metal's distant couplings converge slowly. In our test on 142 metals of up to 16 atoms, by the force theorem, a k-mesh 1.5 times as fine, with the couplings faded out by 36 Å, changed the mean-field temperature by a median 1%. It changed those stiffnesses and magnon speeds that we would give as values by a median 3%, and one in ten by over 14%, and it reversed the order's stability against small turns in 9 of the metals."]}, "run_times": {"this_property": ["r²SCAN single point (4 atoms, 294 k-points, spin-polarised, light settings): 3 s on 4 vCPUs (AMD EPYC).", "r²SCAN single point with exchange couplings (4 atoms, 1,728 k-points, spin-polarised): 9.3 min on 4 vCPUs (Intel Xeon).", "UppASD, classical Heisenberg Monte Carlo temperature scan with the model's ground state and spin waves (2 spins and 2,136 couplings per cell, supercells of some thousands of spins): 6.6 min on 4 vCPUs (Intel Xeon).", "Together these used 64 vCPU-minutes."]}}